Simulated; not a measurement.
{"formula": "Pb5S2I6", "space_group": "C2/m", "property": "electric field gradients and quadrupole couplings", "method": {"name": "r²SCAN+rVV10", "program": "dft", "known_error": "In our tests on 74 crystals, 83 quadrupole couplings of various elements lay typically 10% from the measured ones, and within 25% four times in five, though small ones can be far off."}, "notes": ["The gradients are for atoms at rest. Vzz is the tensor's principal value of largest size. A coupling is the size of eQVzz/h, for the isotope's tabulated quadrupole moment Q (Stone, IAEA, INDC(NDS)-0833, 2021). A site's number counts its element's sites in the structure's order.", "Spin–orbit coupling is left out, which can move the gradients at and beside Pb and I. In our tests it moved some heavy elements' by next to nothing, and Bi's in Bi₂Se₃ by over half.", "We haven't compared a gradient at Pb1, Pb2 and Pb3 with measurement, so the known error doesn't cover it.", "The remaining notes are on the crystal's structure and ground state.", "Without spin–orbit coupling, the gap in r²SCAN+rVV10 of a halide of Tl or Pb is typically about 10% too narrow.", "With spin–orbit coupling a gap in r²SCAN+rVV10 is usually too narrow, so it needn't be nearer the real one than the gap without."], "caution": "Some of these results are doubtful; see the notes after them.", "values": {"sites": {"Pb1": {"Vzz_1e21_V_per_m2": 7.16, "asymmetry": 0.01}, "Pb2": {"Vzz_1e21_V_per_m2": -23.5, "asymmetry": 0.76}, "Pb3": {"Vzz_1e21_V_per_m2": -26.5, "asymmetry": 0.01}, "S": {"Vzz_1e21_V_per_m2": 2.12, "asymmetry": 0.88, "isotope": "33S", "quadrupole_coupling_size_MHz": 3.56, "highest_NQR_line_MHz": 2.0}, "I1": {"Vzz_1e21_V_per_m2": 15.8, "asymmetry": 0.73, "Vzz_axis": "at 30° to its shortest bond (to Pb)", "isotope": "127I", "quadrupole_coupling_size_MHz": 263, "highest_NQR_line_MHz": 72.7}, "I2": {"Vzz_1e21_V_per_m2": -23.6, "asymmetry": 0.2, "Vzz_axis": "at 84° to its shortest bond (to Pb)", "isotope": "127I", "quadrupole_coupling_size_MHz": 392, "highest_NQR_line_MHz": 117}, "I3": {"Vzz_1e21_V_per_m2": -18.0, "asymmetry": 0.27, "Vzz_axis": "at 83° to its shortest bond (to Pb)", "isotope": "127I", "quadrupole_coupling_size_MHz": 300, "highest_NQR_line_MHz": 88.6}}}, "structure": {"cell": {"a": 14.4, "b": 4.451, "c": 14.642, "beta": 98.04}, "sites": [["Pb", "2a", 0, 0, 0], ["Pb", "4i", 0.127, 0, 0.4637], ["Pb", "4i", 0.216, 0, 0.7606], ["S", "4i", 0.281, 0, 0.5951], ["I", "4i", 0.1193, 0, 0.2036], ["I", "4i", 0.3633, 0, 0.0645], ["I", "4i", 0.4268, 0, 0.3557]], "relaxed_in": "r²SCAN+rVV10", "starting_structure": "a measured one from the Crystallography Open Database"}, "ground_state": {"method": "r²SCAN+rVV10", "program": "dft", "energy_above_hull_meV_per_atom": 0, "magnetic_order": "none"}, "notes_on_the_results": {"notes": ["By Löwdin's projections, I1's p orbital along the axis of Vzz holds 1.67 electrons, and the two across it 1.79 each on average; I2's p orbital along the axis of Vzz holds 1.91 electrons, and the two across it 1.71 each on average; I3's p orbital along the axis of Vzz holds 1.86 electrons, and the two across it 1.73 each on average. These counts move charge from anions to cations, so they compare only between sites with like neighbours, and to about 0.03 electron. In our tests such counts followed large changes of a gradient, but not always those of about 10%.", "Where the asymmetry is near 1, Vzz's sign and axis say little."]}, "run_times": {"this_property": ["r²SCAN+rVV10 single point with electric field gradients (13 atoms, 80 k-points): 13 s on 16 vCPUs (AMD EPYC).", "r²SCAN+rVV10 single point (13 atoms, 80 k-points): 22 s on 16 vCPUs (AMD EPYC).", "Together these used 9.3 vCPU-minutes."]}}